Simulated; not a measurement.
{"formula": "Sc2TeO6", "space_group": "P4_2/mnm", "property": "point defect", "of": {"defect": "Sb on Te's site"}, "method": {"name": "r²SCAN supercell at one k-point, searched from several starting structures in PBEsol, corrected for its size, and set against HSE06's band edges", "program": "VASP 6.6.1, with our DFT code for the band edges and the permittivity, and pydefect 0.10.1 for the correction", "known_error": "Twenty-four acceptors' levels were 0.26 eV from measured ones on average, and mostly too deep, and localised holes were up to 0.8 eV too deep; formation energies were 0.5 eV off for Schottky and Frenkel pairs, nearly all in halides, and a like calculation of neutral oxygen vacancies was 0.8 eV off."}, "notes": ["Charges from +1 to −1 were calculated, in a supercell of 72 atoms whose images lie 9.5 Å apart. There, at one mean-value k-point, away from Γ, VASP relaxed nine defect structures with PBEsol, and then, with r²SCAN, the best at each charge that the defect held. A relaxation stops, often at its first step in the second functional, once it is predicted to gain under 4 meV more in the first or 8 meV in the second, and that gain is counted. One that runs out of steps may have up to 50 meV left. The size correction (after Kumagai and Oba) uses a static permittivity of 14.7 to 15.6 by axis.", "The remaining notes are on the crystal's structure and ground state.", "The gap in r²SCAN is typically 20 to 30% too narrow, by our tests."], "caution": "Some of these results are doubtful; see the notes after them.", "values": {"host_band_gap_eV": 4.35, "stable_charges": [0, -1], "further_charges_may_be_stable": true, "transition_levels": [{"charges": "0/-1", "above_valence_band_eV": 0.61, "below_conduction_band_eV": 3.74, "kind": "hole localised at the defect"}], "formation_energy_with_fermi_level_at_valence_band_top_eV": {"0": 1.95, "-1": 2.55}, "formation_energy_with_fermi_level_in_mid_gap_eV": 0.38, "growth_for_these_energies": {"favours_the_defect": "most", "chemical_potentials_from_elements_at_0_K_eV": {"Sb": -2.81, "Te": -1.31}, "in_equilibrium_with": ["O₂ gas at 1000 K and 1 bar", "solid Sc₆TeO₁₂ (structure by analogy)", "solid ScSbO₄ from OQMD"]}, "unpaired_electrons": {"0": 1, "-1": 0}, "capture_of_a_carrier": {"charge_before": 0, "captures": "electron", "zero_phonon_line_eV": 3.74, "relaxation_energy_eV": 1.04, "mean_phonon_energy_meV": 60, "huang_rhys_factor": 17.3, "classical_barrier_to_nonradiative_capture_eV": 1.76, "emission_peak_if_radiative_eV": 2.7, "emission_width_at_300_K_eV": 0.65}}, "structure": {"cell": {"a": 4.739, "c": 9.46}, "sites": [["Sc", "4e", 0, 0, 0.3351], ["Te", "2a", 0, 0, 0], ["O", "4f", 0.2889, 0.2889, 0], ["O", "8j", 0.3117, 0.3117, 0.3463]], "relaxed_in": "r²SCAN", "starting_structure": "a calculated one from the Alexandria database"}, "ground_state": {"method": "r²SCAN", "program": "our DFT code", "energy_above_hull_meV_per_atom": 11, "magnetic_order": "none"}, "notes_on_the_results": {"notes": ["Aligned by the mean electrostatic potential, HSE06's valence-band top lies 0.79 eV below r²SCAN's, and its conduction-band bottom 0.48 eV above r²SCAN's, whose gap is 3.08 eV with the supercell's settings. These values leave out spin–orbit coupling, which hardly changes the ground state's gap. Unless it is said below, a deep level stays put while those edges move, so its depth changes by that edge's shift.", "At the level (0/−1) the hole is localised on a single O (one with 1 Sb and 2 Sc neighbours). Its energy is taken from the orbital that it empties, in the distorted cell with that orbital filled, since r²SCAN would spread it out, and moves with the valence-band top from r²SCAN to HSE06. It isn't known whether the defect can turn positive, since no starting structure put a second hole into the first one's distortion.", "At a charge of −1, it has 6 O at 1.99 Å, where Te had 6 O at 1.93 Å. At a charge of 0 the defect has the localised hole. 68% of its orbital is on one O, with 13% in all on two more O nearby. The first O's bond to Sb, of 1.98 Å, lengthens by 0.06 Å, and its 2 bonds to Sc, of 2.04 to 2.08 Å, lengthen by between 0.12 and 0.16 Å.", "At a charge of 0 the defect can capture an electron from the conduction-band bottom, which frees 3.74 eV. The atoms then move, by 1.8 amu^½ Å in mass-weighted distance, and give 1.04 eV to phonons, so the emission peaks at 2.70 eV. Of that relaxation, 0.38 eV is the correction for the cell's size, mostly for the ions' polarisation beyond it. The motion and its forces are only those within the cell. By the forces that set off that motion, the phonons' mean energy is 60 meV, and so the Huang–Rhys factor is 17. That makes the band 0.59 eV wide at half its height in the cold, and 0.65 eV at 300 K. The two states' parabolas cross 1.8 eV up, which is the classical barrier to capture without light. Any error in HSE06's gap passes into these energies. Stiff modes rule the phonons' mean energy, so the Huang–Rhys factor is a lower bound. The electron is taken from its band's edge, though by this method it first traps itself in this crystal, by 0.73 eV, which would lower the zero-phonon line by as much. In our tests in GaN, this method's emission peaks were 0.15 to 0.9 eV too low.", "By this method a hole also traps itself in the perfect crystal, by 0.31 eV, so no more than the rest of its depth binds it to the defect.", "With the Fermi level at the valence-band top, the formation energy is 3.12 eV at a charge of +1. By these runs that charge is never stable, and in a larger cell the defect may not keep it.", "O₂ is taken as no richer than at 1000 K and 1 bar, and all else is at 0 K. With the Fermi level less than 1.79 eV below the conduction-band bottom its energy is below zero, so it would form until it had pushed the Fermi level back.", "Only the nearest neighbours are listed, so longer bonds may be left out. HSE06 often makes so wide a gap too narrow, by a few tenths of an eV or, in the widest, by over 2 eV, so levels may lie further from one edge or both than is given, and one just inside the true gap may be missed. The edges' error also passes into the formation energies of charged states, and of those with a shallow or localised carrier.", "The remaining notes are on the crystal's structure and ground state.", "The crystal lies 11 meV per atom above another structure of this formula, one from the Materials Project in space group P321."]}, "run_times": {"this_property": ["Our DFT code, r²SCAN single point (18 atoms, 75 k-points): 12 s on 4 vCPUs (Intel Xeon).", "Our DFT code, HSE06 single point with band energies (18 atoms, 32 k-points, bands at 1 k-point): 21 s on 16 vCPUs (AMD EPYC).", "Our DFT code, r²SCAN single point with band energies (18 atoms, 108 k-points, bands at 4 k-points): 21 s on 4 vCPUs (Intel Xeon).", "Our DFT code, r²SCAN DFPT Γ-point phonons, permittivity and Born charges with their ground state (18 atoms, 75 k-points, further k-points of its own for the field's response): 21 s on 16 vCPUs (AMD EPYC).", "pydefect, finite-size charge corrections, 14 runs: 2 to 3 s each on 4 vCPUs (AMD EPYC), summing to 35 s.", "Its runs, timed or not, include those on the perfect crystal, and any on an element, but not those behind its hull of competing phases."]}}